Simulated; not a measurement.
{"formula": "Nb4Al2CN", "space_group": "P-3m1", "property": "orbital make-up of the electronic states", "method": {"name": "r²SCAN, with Löwdin's projections of the states", "program": "our DFT code", "known_error": "In our tests on 61 crystals, our DFT code and VASP agreed within 0.05 eV on a centre and 1 point on a share nine times in ten, but another choice of orbitals often changes a share by 10 to 60% of itself, and typically moves a centre by 0.1 eV, or by 0.3 for an early metal's d and 0.7 for a metal's p."}, "notes": ["Our DFT code projects the states on free atoms' orbitals, made orthogonal by Löwdin's method, and our own script averages over energy, so counts and shares are approximate.", "A shell's centre is the mean energy of the middle 80% of its filled states, over all its element's atoms, and its marks are the means around their 10% and 90% points. Its count includes its share of the bonds, so a formally empty shell has one too.", "What a shell has below the lowest energy that is counted, as in the 2s bands of N, O and F, is left out, so its count can be short.", "Energies are from the Fermi level, and states are counted down to −12 eV. A shell may have gaps between its marks, so its centre is a mean and needn't be a level. Weight in a distant band can pull a mark far out, and the centre too.", "Densities of states are of both spins, and are converged to about 5%, except beside narrow peaks and in dips. Those at the Fermi level are averaged over about 0.1 eV, so beside a steep edge they take in its tail.", "The rest of the states lies in shells that aren't named, such as most elements' outer s, or in no orbital, as between the atoms. Most metals' empty p shells aren't projected on, so their neighbours' counts and shares take in part of that weight."], "values": {"filled_shells": {"Nb 4d": {"electrons_per_atom": 4.0, "centre_eV": -3.08, "lower_mark_eV": -6.5, "upper_mark_eV": -0.7}, "Al 3p": {"electrons_per_atom": 2.1, "centre_eV": -3.2, "lower_mark_eV": -6.8, "upper_mark_eV": -1.5}, "C 2p": {"electrons_per_atom": 3.1, "centre_eV": -4.74, "lower_mark_eV": -6.2, "upper_mark_eV": -3.0}, "N 2p": {"electrons_per_atom": 4.0, "centre_eV": -5.99, "lower_mark_eV": -7.2, "upper_mark_eV": -3.5}}, "states_at_the_fermi_level_per_eV_per_atom": 0.29, "mean_states_per_eV_per_atom_in_ranges_from_the_fermi_level": {"−1.5 to 0 eV": 0.38, "−0.3 to 0 eV": 0.4, "0 to 0.3 eV": 0.29, "0 to 1.5 eV": 0.58}, "shares_at_the_fermi_level_percent": {"Nb 4d": 88, "Al 3p": 5, "C 2p": 3, "N 2p": 2, "the rest": 3}, "states_at_the_fermi_level_per_eV_per_atom_of_its_element": {"Nb 4d": 0.51, "Al 3p": 0.053, "C 2p": 0.066, "N 2p": 0.052}}, "structure": {"cell": {"a": 3.045, "c": 14.195}, "sites": [["Nb", "2d", "1/3", "2/3", 0.0894], ["Nb", "2d", "1/3", "2/3", 0.4059], ["Al", "2d", "1/3", "2/3", 0.751], ["C", "1a", 0, 0, 0], ["N", "1b", 0, 0, 0.5]], "relaxed_in": "r²SCAN", "starting_structure": "a calculated one from the Open Quantum Materials Database"}, "ground_state": {"method": "r²SCAN", "program": "our DFT code", "energy_above_hull_meV_per_atom": 82, "magnetic_order": "none"}, "notes_on_the_results": {"notes": ["Within 1.5 eV of the Fermi level the density of states, per eV and atom and averaged over about 0.1 eV, is highest (0.94) at +1.10 eV. Within 1.5 eV of the Fermi level it is lowest (0.26) at +0.05 eV."]}, "run_times": {"this_property": ["Our DFT code, r²SCAN single point with density of states (8 atoms, 507 k-points, 3,125-point k-mesh for the density of states): 6 s on 16 vCPUs (AMD EPYC)."]}}